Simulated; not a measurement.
{"formula": "SrVRuAs2", "space_group": "I-4m2", "property": "magnetic moments under pressure", "method": {"name": "r²SCAN, from cells of slightly less and more volume with the shape and atoms relaxed, at 0 K", "program": "dft", "known_error": "In our tests of r²SCAN on three strongly magnetic metals, the net moment's fall with pressure was within 12% of the measured one in two of them, but three times too small in YFe₂, and in 29 crystals whose d ln m/d ln V was 1 or more, another meta-GGA found no magnetic order in half, and typically differed by a factor of two in the rest."}, "notes": ["The remaining notes are on the crystal's structure and ground state.", "r²SCAN can give a metal moments that are too large, or that the real one lacks, and can choose the wrong order."], "caution": "The crystal's structure or ground state is in some doubt; see the notes after the results.", "structure": {"cell": {"a": 3.957, "c": 12.962}, "sites": [["Sr", "2a", 0, 0, 0], ["V", "2c", 0, 0.5, 0.25], ["Ru", "2d", 0, 0.5, 0.75], ["As", "4e", 0, 0, 0.365]], "relaxed_in": "r²SCAN", "starting_structure": "a calculated one from the Alexandria database"}, "values": {"log_moment_slope_with_log_volume": 2.24, "hydrostatic_bulk_modulus_GPa": 76.6}, "ground_state": {"method": "r²SCAN", "program": "dft", "energy_above_hull_meV_per_atom": 57, "magnetic_order": "antiferromagnetic"}, "notes_on_the_results": {"notes": ["With 2% less and more volume (steps of 0.02 in ln V), and the shape and atoms relaxed, in the same magnetic order, the pressure changes by +1.60 and −1.46 GPa, which is a bulk modulus of 76.6 GPa. Each 1% of volume changes a by 0.30% and c by 0.39%.", "The integral of the spin density's size, which is 0.44 μB per atom, changes by −4.55% when squeezed and by +4.43% when stretched, so d ln m/d ln V is 2.24.", "The remaining notes are on the crystal's structure and ground state.", "In its magnetic order, a distortion strains the crystal by up to 0.8%, which is averaged out in the structure that is given."]}, "run_times": {"this_property": ["r²SCAN relaxation in a fixed cell, 9 runs (10 atoms, 540 k-points, spin-polarised): from 60 s (1 step) to 3.6 min (4 steps) on 16 vCPUs (Intel Xeon), summing to 20 min."]}}